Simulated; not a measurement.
{"material": "amorphous Al₂O₃ on In₂AsP", "family": "amorphous insulators on silicon, germanium and other cubic channels", "design": {"channel": "In2AsP", "host": "Al", "guest": null, "share": 0.4, "nitrogen": 0}, "what": "one periodic stack of amorphous Al₂O₃ and In₂AsP(001), with two interfaces", "formula": "Al70In48As20O117P20", "method": "A stack is periodic, with two abrupt interfaces on In₂AsP(001), and has no native oxide, interlayer, hydrogen or fixed charge. Both of the channel's faces end in In. The insulator has just enough extra anions to take the electrons of the faces' cut bonds. The channel is an unstrained, ordered cell of eight atoms, and not a random alloy. The insulator was melted and quenched between the faces by the learned potential PET-MAD, with every mass set to 25 u, under restraints that keep the channel whole, its back bonds free of anions, the anions apart and the film unpolarised. Then r²SCAN relaxed it for up to about eight steps at one k-point, with the channel's inner planes held, and lined up the two sides by the potentials at their atoms. The insulator's edges are medians over 6 cells of the glass alone, which PET-MAD quenched and r²SCAN relaxed. They are from PBE0 with 1/ε∞ of exact exchange, in one snapshot of PET-MAD's zero-point and 300 K vibrations. The channel's edges are HSE06's at r²SCAN's lattice, with the valence edge raised as spin–orbit coupling raises r²SCAN's. The code is our DFT code, but for the channel's lattice and spin–orbit shift and the glass's ε∞, which are VASP's.", "check_against_measurements": {"summary": "This method failed its check, against internal photoemission from one group on 12 channels and photoemission from seven groups on silicon. Between channels, a change in the insulator's conduction edge over the channel's valence edge was 0.68 eV off (root mean square), where 0.5 was allowed and predicting no change gives 0.70. A change of insulator was 0.69 eV off for electrons, against 0.64, and 0.87 for holes, against 0.92. Without silica, both were about twice as far off as predicting no change. Against internal photoemission, the conduction edges of insulators other than silica lay 0.5 eV too low on silicon, on average, and 0.5 eV too high on germanium. Barriers for holes were 0.7 eV too high on average, and Al₂O₃'s and HfO₂'s on silicon 0.9 to 2.3 eV too high. Nine of the alloy channels weren't compared, SiGe among them. The channel's gap, which the barrier for electrons subtracts, is unchecked, as are the density, the permittivity and the bonds.", "properties": {}}, "caveats": ["The potential feels no long-range field, and it sets where the ions near the interface end up, and so the interface's dipole. Melting eight pairs again in r²SCAN moved their mean barriers by up to 0.7 eV, and the standard errors leave that out.", "A stack has a gap if r²SCAN gives it over 0.3 eV at its one k-point. The others are averaged in, and the mean is unsound if they are the majority.", "By our own rule, a cell is partly crystallised if its cations' strongest Bragg peak is over half a perfect crystal's. Glassy ones have 0.15 to 0.4 of it, and some lie between.", "The hybrid's gaps of these glasses can miss those of real films by about 2 eV either way. Silica's is 9.9 eV against a measured 8.9 (Afanas'ev and Stesmans, 2000)."], "this_stack": {"electron_barrier_ev": 2.377, "hole_barrier_ev": 4.129, "r2scan_gap_at_one_k_point_ev": 1.513}, "mean_of_all_stacks": {"electron_barrier_ev": 3.245, "hole_barrier_ev": 3.261, "percent_with_a_gap": 100.0}, "partly_crystallised": false, "strongest_bragg_peak_of_the_cations": 0.178, "mean_atom_of_the_channel_faces": {"bonds_to_insulator_anions": 2.562, "bonds_to_insulator_cations": 0.5, "bonds_along_the_face": 0.0, "share_with_under_four_bonds": 0.0}, "largest_force_left_ev_angstrom": 0.084, "quench_ps": 13.8, "structure_from_learned_potential": {"lattice_angstrom": [[12.012, 0.0, 0.0], [0.0, 12.012, 0.0], [0.0, 0.0, 32.014]], "sites_fractional": [["In", 0.9796, 0.9649, 0.4898], ["In", 0.2747, 0.2792, 0.4714], ["In", 0.0298, 0.5366, 0.4487], ["In", 0.2591, 0.7759, 0.4677], ["In", 0.5039, 0.0277, 0.4731], ["In", 0.7498, 0.2566, 0.4619], ["In", 0.5038, 0.4938, 0.4564], ["In", 0.7487, 0.7669, 0.4801], ["P", 0.1366, 0.3736, 0.4203], ["As", 0.3724, 0.134, 0.4219], ["P", 0.1172, 0.89, 0.4272], ["As", 0.3822, 0.6406, 0.4212], ["P", 0.6393, 0.3821, 0.4129], ["As", 0.8879, 0.1153, 0.4291], ["P", 0.6289, 0.8883, 0.4292], ["As", 0.8635, 0.6464, 0.4216], ["In", 0.0044, 0.2445, 0.3771], ["In", 0.2434, 0.0024, 0.3772], ["In", 0.0092, 0.7618, 0.3764], ["In", 0.2551, 0.5068, 0.3743], ["In", 0.5064, 0.2515, 0.3743], ["In", 0.7519, 0.0043, 0.3782], ["In", 0.5166, 0.7633, 0.3766], ["In", 0.7571, 0.5127, 0.3717], ["P", 0.125, 0.125, 0.3283], ["As", 0.375, 0.375, 0.3283], ["P", 0.125, 0.625, 0.3283], ["As", 0.375, 0.875, 0.3283], ["P", 0.625, 0.125, 0.3283], ["As", 0.875, 0.375, 0.3283], ["P", 0.625, 0.625, 0.3283], ["As", 0.875, 0.875, 0.3283], ["In", 0.004, 0.0, 0.2814], ["In", 0.246, 0.25, 0.2814], ["In", 0.004, 0.5, 0.2814], ["In", 0.246, 0.75, 0.2814], ["In", 0.504, 0.0, 0.2814], ["In", 0.746, 0.25, 0.2814], ["In", 0.504, 0.5, 0.2814], ["In", 0.746, 0.75, 0.2814], ["P", 0.125, 0.375, 0.2345], ["As", 0.375, 0.125, 0.2345], ["P", 0.125, 0.875, 0.2345], ["As", 0.375, 0.625, 0.2345], ["P", 0.625, 0.375, 0.2345], ["As", 0.875, 0.125, 0.2345], ["P", 0.625, 0.875, 0.2345], ["As", 0.875, 0.625, 0.2345], ["In", 0.004, 0.25, 0.1876], ["In", 0.246, 0.0, 0.1876], ["In", 0.004, 0.75, 0.1876], ["In", 0.246, 0.5, 0.1876], ["In", 0.504, 0.25, 0.1876], ["In", 0.746, 0.0, 0.1876], ["In", 0.504, 0.75, 0.1876], ["In", 0.746, 0.5, 0.1876], ["P", 0.125, 0.125, 0.1407], ["As", 0.375, 0.375, 0.1407], ["P", 0.125, 0.625, 0.1407], ["As", 0.375, 0.875, 0.1407], ["P", 0.625, 0.125, 0.1407], ["As", 0.875, 0.375, 0.1407], ["P", 0.625, 0.625, 0.1407], ["As", 0.875, 0.875, 0.1407], ["In", 0.0037, 0.0047, 0.0934], ["In", 0.2415, 0.2532, 0.0917], ["In", 0.0005, 0.5027, 0.0915], ["In", 0.2494, 0.7442, 0.094], ["In", 0.501, 0.0014, 0.0956], ["In", 0.7521, 0.2475, 0.094], ["In", 0.5079, 0.4964, 0.0926], ["In", 0.7539, 0.7374, 0.0936], ["P", 0.1215, 0.3832, 0.0412], ["As", 0.3657, 0.1149, 0.0469], ["P", 0.1232, 0.8688, 0.0508], ["As", 0.3713, 0.6136, 0.045], ["P", 0.6337, 0.3737, 0.0462], ["As", 0.8961, 0.1471, 0.0473], ["P", 0.623, 0.8658, 0.0524], ["As", 0.8716, 0.6176, 0.0397], ["In", 0.0045, 0.297, 0.9803], ["In", 0.2525, 0.9664, 0.9998], ["In", 0.9949, 0.7674, 0.9985], ["In", 0.2111, 0.5345, 0.9932], ["In", 0.5247, 0.2212, 0.0098], ["In", 0.7616, 0.9954, 0.0204], ["In", 0.4871, 0.7634, 0.0062], ["In", 0.748, 0.4798, 0.9876], ["O", 0.3146, 0.4489, 0.9447], ["Al", 0.4081, 0.0318, 0.9046], ["Al", 0.0444, 0.9491, 0.87], ["O", 0.27, 0.2236, 0.5373], ["O", 0.4097, 0.9498, 0.6524], ["O", 0.4354, 0.3958, 0.7262], ["O", 0.8627, 0.8589, 0.5089], ["Al", 0.9466, 0.4018, 0.5414], ["O", 0.2811, 0.262, 0.6944], ["Al", 0.6384, 0.5418, 0.5516], ["Al", 0.1481, 0.4146, 0.6589], ["O", 0.8261, 0.198, 0.86], ["O", 0.7733, 0.1005, 0.6912], ["O", 0.4876, 0.0364, 0.7832], ["O", 0.1184, 0.5833, 0.88], ["Al", 0.5197, 0.4966, 0.8492], ["Al", 0.279, 0.9663, 0.6254], ["Al", 0.2858, 0.6131, 0.6911], ["O", 0.2292, 0.3208, 0.62], ["O", 0.3919, 0.5606, 0.836], ["O", 0.6543, 0.6144, 0.6659], ["O", 0.7849, 0.3457, 0.8095], ["O", 0.2799, 0.6267, 0.7472], ["O", 0.5846, 0.4521, 0.8031], ["O", 0.9287, 0.9578, 0.9002], ["O", 0.9214, 0.1608, 0.9438], ["O", 0.5886, 0.0929, 0.6207], ["O", 0.0909, 0.5159, 0.6289], ["Al", 0.0818, 0.4553, 0.7626], ["O", 0.0267, 0.9741, 0.8164], ["O", 0.2226, 0.3836, 0.8671], ["O", 0.3981, 0.68, 0.667], ["Al", 0.5615, 0.7517, 0.7587], ["Al", 0.7653, 0.8815, 0.789], ["O", 0.5688, 0.7994, 0.7068], ["Al", 0.0233, 0.0144, 0.5801], ["O", 0.1029, 0.1249, 0.6055], ["Al", 0.7559, 0.5355, 0.6935], ["Al", 0.8435, 0.184, 0.5488], ["O", 0.5973, 0.2081, 0.4867], ["O", 0.1077, 0.0409, 0.7493], ["O", 0.6158, 0.602, 0.8693], ["O", 0.0945, 0.0164, 0.9626], ["O", 0.5315, 0.1025, 0.9111], ["Al", 0.6657, 0.1615, 0.6625], ["O", 0.7048, 0.1542, 0.772], ["O", 0.7841, 0.7653, 0.8764], ["Al", 0.9453, 0.361, 0.6899], ["O", 0.473, 0.0825, 0.5381], ["Al", 0.2398, 0.0777, 0.8404], ["O", 0.6942, 0.2317, 0.9204], ["O", 0.7244, 0.9726, 0.9254], ["Al", 0.0187, 0.2444, 0.605], ["O", 0.7909, 0.8504, 0.6737], ["Al", 0.4578, 0.8201, 0.6701], ["Al", 0.0046, 0.4817, 0.8952], ["O", 0.7982, 0.5868, 0.8032], ["O", 0.684, 0.6719, 0.5299], ["Al", 0.0849, 0.7862, 0.6597], ["Al", 0.3787, 0.9298, 0.7765], ["Al", 0.0515, 0.1055, 0.7921], ["Al", 0.5346, 0.3176, 0.515], ["O", 0.2545, 0.6993, 0.8211], ["O", 0.0149, 0.4982, 0.5115], ["O", 0.1168, 0.8116, 0.7749], ["O", 0.4392, 0.7978, 0.785], ["O", 0.3378, 0.1231, 0.6168], ["O", 0.309, 0.0609, 0.9433], ["Al", 0.7911, 0.9191, 0.8829], ["O", 0.2838, 0.6932, 0.9061], ["O", 0.269, 0.9502, 0.8142], ["Al", 0.4592, 0.1575, 0.8169], ["O", 0.0843, 0.915, 0.5461], ["O", 0.5677, 0.508, 0.9548], ["O", 0.7632, 0.9612, 0.8326], ["O", 0.3561, 0.8439, 0.9748], ["O", 0.5126, 0.7268, 0.9397], ["O", 0.2769, 0.7654, 0.5367], ["Al", 0.7203, 0.6754, 0.8391], ["Al", 0.3844, 0.7909, 0.9237], ["O", 0.2357, 0.4658, 0.5409], ["Al", 0.1749, 0.1049, 0.9322], ["Al", 0.675, 0.7628, 0.6599], ["O", 0.7408, 0.7691, 0.6052], ["Al", 0.1431, 0.5689, 0.5268], ["O", 0.1461, 0.053, 0.8812], ["O", 0.5497, 0.7768, 0.6301], ["O", 0.3696, 0.1167, 0.8586], ["O", 0.6708, 0.7623, 0.7964], ["O", 0.5009, 0.3917, 0.886], ["Al", 0.4585, 0.4212, 0.9398], ["Al", 0.7178, 0.2112, 0.8236], ["O", 0.9769, 0.74, 0.9319], ["Al", 0.3735, 0.6583, 0.7898], ["O", 0.874, 0.2614, 0.5966], ["O", 0.8497, 0.3084, 0.5166], ["O", 0.2181, 0.3936, 0.773], ["O", 0.2079, 0.0429, 0.6668], ["O", 0.0869, 0.6654, 0.5647], ["Al", 0.2029, 0.3722, 0.9211], ["Al", 0.5559, 0.2504, 0.9], ["O", 0.0425, 0.2951, 0.6553], ["O", 0.3121, 0.9141, 0.7288], ["O", 0.5243, 0.8455, 0.549], ["O", 0.5542, 0.1073, 0.6988], ["O", 0.9564, 0.3438, 0.8813], ["Al", 0.2619, 0.6008, 0.8637], ["O", 0.1828, 0.8417, 0.6214], ["O", 0.5433, 0.6176, 0.5827], ["O", 0.0613, 0.3228, 0.5616], ["Al", 0.4629, 0.1047, 0.6512], ["O", 0.0327, 0.382, 0.807], ["O", 0.8938, 0.0058, 0.7441], ["O", 0.1176, 0.8224, 0.8724], ["Al", 0.2088, 0.3422, 0.565], ["O", 0.3753, 0.9078, 0.4854], ["O", 0.871, 0.2839, 0.7229], ["Al", 0.5681, 0.3511, 0.6173], ["O", 0.9689, 0.7245, 0.6317], ["O", 0.7447, 0.6369, 0.9477], ["Al", 0.729, 0.4617, 0.7875], ["O", 0.6886, 0.9413, 0.7462], ["O", 0.0387, 0.5998, 0.7679], ["Al", 0.5906, 0.133, 0.5667], ["O", 0.1561, 0.6333, 0.4777], ["O", 0.6789, 0.4677, 0.7344], ["Al", 0.518, 0.6088, 0.6369], ["Al", 0.3211, 0.3121, 0.7456], ["Al", 0.9175, 0.2979, 0.8297], ["O", 0.4169, 0.3631, 0.4868], ["O", 0.4849, 0.283, 0.9509], ["O", 0.8967, 0.4881, 0.5835], ["Al", 0.3415, 0.1091, 0.5603], ["Al", 0.9485, 0.016, 0.9519], ["O", 0.278, 0.4753, 0.676], ["O", 0.0629, 0.4325, 0.7101], ["O", 0.4048, 0.8963, 0.8888], ["Al", 0.1864, 0.8263, 0.8234], ["O", 0.9374, 0.9494, 0.6153], ["Al", 0.6112, 0.7538, 0.574], ["O", 0.1602, 0.1836, 0.8159], ["O", 0.8916, 0.8052, 0.7741], ["O", 0.5786, 0.2139, 0.8419], ["Al", 0.8639, 0.8307, 0.6231], ["Al", 0.1715, 0.3312, 0.8212], ["O", 0.7222, 0.1152, 0.5496], ["Al", 0.1841, 0.9703, 0.7126], ["Al", 0.0067, 0.9094, 0.7589], ["Al", 0.1211, 0.7061, 0.9153], ["O", 0.6395, 0.099, 0.9915], ["O", 0.8928, 0.9183, 0.987], ["O", 0.0636, 0.879, 0.7019], ["Al", 0.2192, 0.1845, 0.6468], ["O", 0.5985, 0.4529, 0.5112], ["O", 0.8418, 0.6252, 0.719], ["Al", 0.8434, 0.1575, 0.745], ["O", 0.6778, 0.4443, 0.5907], ["O", 0.4863, 0.4635, 0.6417], ["O", 0.9568, 0.0942, 0.5404], ["Al", 0.6104, 0.6262, 0.9269], ["O", 0.4728, 0.261, 0.6499], ["O", 0.5395, 0.2779, 0.5683], ["Al", 0.6583, 0.0918, 0.9378], ["O", 0.6909, 0.2945, 0.6424], ["O", 0.1595, 0.2445, 0.9412], ["O", 0.9351, 0.1864, 0.7905], ["O", 0.3053, 0.9658, 0.5696], ["Al", 0.9977, 0.5939, 0.6028], ["O", 0.853, 0.3687, 0.9559], ["O", 0.8443, 0.4467, 0.6636], ["Al", 0.7984, 0.3886, 0.6146], ["Al", 0.5365, 0.4764, 0.7503], ["Al", 0.6031, 0.0633, 0.7483], ["Al", 0.1567, 0.799, 0.5661], ["Al", 0.8947, 0.6565, 0.7665], ["Al", 0.1447, 0.6897, 0.7474], ["Al", 0.3899, 0.372, 0.6705], ["Al", 0.8434, 0.2606, 0.9126], ["O", 0.1439, 0.6802, 0.9707], ["Al", 0.8555, 0.677, 0.9142], ["O", 0.4998, 0.6157, 0.759], ["O", 0.084, 0.4447, 0.9415], ["O", 0.3756, 0.2358, 0.7857], ["O", 0.8888, 0.5613, 0.8862], ["Al", 0.7945, 0.9635, 0.7066], ["O", 0.1565, 0.6866, 0.691], ["Al", 0.3868, 0.8682, 0.5381]]}, "structure_after_r2scan": {"lattice_angstrom": [[12.012, 0.0, 0.0], [0.0, 12.012, 0.0], [0.0, 0.0, 32.014]], "sites_fractional": [["In", 0.9752, 0.9604, 0.4892], ["In", 0.2691, 0.2769, 0.4714], ["In", 0.0244, 0.5332, 0.4486], ["In", 0.2536, 0.7709, 0.468], ["In", 0.4978, 0.0219, 0.4728], ["In", 0.7429, 0.2542, 0.4615], ["In", 0.4985, 0.4902, 0.4567], ["In", 0.7447, 0.7616, 0.4808], ["P", 0.133, 0.3722, 0.42], ["As", 0.3689, 0.1325, 0.422], ["P", 0.1137, 0.8879, 0.4274], ["As", 0.3802, 0.6391, 0.4217], ["P", 0.635, 0.3812, 0.4127], ["As", 0.8848, 0.1142, 0.4296], ["P", 0.6264, 0.8856, 0.4297], ["As", 0.8597, 0.6442, 0.4219], ["In", 0.0011, 0.2425, 0.3769], ["In", 0.2415, 0.0005, 0.3773], ["In", 0.0067, 0.7592, 0.3766], ["In", 0.254, 0.5054, 0.3746], ["In", 0.5036, 0.2488, 0.3742], ["In", 0.7502, 0.0022, 0.3785], ["In", 0.5151, 0.7613, 0.3767], ["In", 0.755, 0.5107, 0.3716], ["P", 0.125, 0.125, 0.3283], ["As", 0.375, 0.375, 0.3283], ["P", 0.125, 0.625, 0.3283], ["As", 0.375, 0.875, 0.3283], ["P", 0.625, 0.125, 0.3283], ["As", 0.875, 0.375, 0.3283], ["P", 0.625, 0.625, 0.3283], ["As", 0.875, 0.875, 0.3283], ["In", 0.004, 0.0, 0.2814], ["In", 0.246, 0.25, 0.2814], ["In", 0.004, 0.5, 0.2814], ["In", 0.246, 0.75, 0.2814], ["In", 0.504, 0.0, 0.2814], ["In", 0.746, 0.25, 0.2814], ["In", 0.504, 0.5, 0.2814], ["In", 0.746, 0.75, 0.2814], ["P", 0.125, 0.375, 0.2345], ["As", 0.375, 0.125, 0.2345], ["P", 0.125, 0.875, 0.2345], ["As", 0.375, 0.625, 0.2345], ["P", 0.625, 0.375, 0.2345], ["As", 0.875, 0.125, 0.2345], ["P", 0.625, 0.875, 0.2345], ["As", 0.875, 0.625, 0.2345], ["In", 0.004, 0.25, 0.1876], ["In", 0.246, 0.0, 0.1876], ["In", 0.004, 0.75, 0.1876], ["In", 0.246, 0.5, 0.1876], ["In", 0.504, 0.25, 0.1876], ["In", 0.746, 0.0, 0.1876], ["In", 0.504, 0.75, 0.1876], ["In", 0.746, 0.5, 0.1876], ["P", 0.125, 0.125, 0.1407], ["As", 0.375, 0.375, 0.1407], ["P", 0.125, 0.625, 0.1407], ["As", 0.375, 0.875, 0.1407], ["P", 0.625, 0.125, 0.1407], ["As", 0.875, 0.375, 0.1407], ["P", 0.625, 0.625, 0.1407], ["As", 0.875, 0.875, 0.1407], ["In", 0.0051, 0.0038, 0.0933], ["In", 0.2418, 0.2524, 0.0914], ["In", 0.0004, 0.5021, 0.0913], ["In", 0.2499, 0.7435, 0.0938], ["In", 0.5005, 0.0015, 0.0952], ["In", 0.7525, 0.2472, 0.0937], ["In", 0.5078, 0.4957, 0.0929], ["In", 0.754, 0.7368, 0.0935], ["P", 0.1201, 0.3806, 0.0411], ["As", 0.3636, 0.1124, 0.046], ["P", 0.1214, 0.8658, 0.0501], ["As", 0.3715, 0.6117, 0.0446], ["P", 0.6322, 0.3722, 0.0458], ["As", 0.8971, 0.1461, 0.0466], ["P", 0.6227, 0.8648, 0.0521], ["As", 0.8688, 0.6146, 0.0394], ["In", 0.0004, 0.2921, 0.9806], ["In", 0.2519, 0.9618, 0.9994], ["In", 0.9925, 0.7634, 0.9981], ["In", 0.2109, 0.5318, 0.9933], ["In", 0.524, 0.2181, 0.0096], ["In", 0.7613, 0.9937, 0.0201], ["In", 0.488, 0.7605, 0.0056], ["In", 0.7458, 0.4757, 0.9873], ["O", 0.3102, 0.4447, 0.9441], ["Al", 0.4044, 0.0265, 0.9039], ["Al", 0.04, 0.9435, 0.87], ["O", 0.2627, 0.2176, 0.5375], ["O", 0.4024, 0.9428, 0.6522], ["O", 0.4281, 0.3889, 0.726], ["O", 0.8601, 0.8528, 0.5089], ["Al", 0.94, 0.3958, 0.541], ["O", 0.274, 0.2542, 0.6944], ["Al", 0.6332, 0.5358, 0.5516], ["Al", 0.1401, 0.4078, 0.6583], ["O", 0.8203, 0.1919, 0.8596], ["O", 0.7668, 0.0924, 0.6906], ["O", 0.4811, 0.0297, 0.7826], ["O", 0.1169, 0.5771, 0.88], ["Al", 0.5146, 0.4906, 0.8485], ["Al", 0.2716, 0.9602, 0.6253], ["Al", 0.2782, 0.6052, 0.6905], ["O", 0.2203, 0.3132, 0.6199], ["O", 0.3868, 0.5551, 0.8355], ["O", 0.6464, 0.6073, 0.6655], ["O", 0.7785, 0.3382, 0.8087], ["O", 0.2733, 0.6196, 0.7466], ["O", 0.5785, 0.4447, 0.8025], ["O", 0.9239, 0.9519, 0.8999], ["O", 0.9181, 0.1556, 0.9432], ["O", 0.5809, 0.0858, 0.6203], ["O", 0.0833, 0.5099, 0.6288], ["Al", 0.0757, 0.4473, 0.7621], ["O", 0.0211, 0.9665, 0.8164], ["O", 0.2151, 0.3707, 0.8673], ["O", 0.3908, 0.6715, 0.6664], ["Al", 0.5549, 0.7448, 0.7581], ["Al", 0.7586, 0.8741, 0.7885], ["O", 0.5609, 0.7922, 0.7061], ["Al", 0.0148, 0.0067, 0.5799], ["O", 0.0943, 0.1167, 0.6057], ["Al", 0.7479, 0.5281, 0.6928], ["Al", 0.8358, 0.1778, 0.5483], ["O", 0.5911, 0.2035, 0.4866], ["O", 0.0997, 0.0323, 0.7489], ["O", 0.6105, 0.5956, 0.8688], ["O", 0.0913, 0.01, 0.9621], ["O", 0.5267, 0.098, 0.9114], ["Al", 0.6586, 0.1534, 0.662], ["O", 0.6982, 0.1464, 0.7715], ["O", 0.7805, 0.7587, 0.8753], ["Al", 0.9376, 0.3544, 0.6893], ["O", 0.4652, 0.0765, 0.5381], ["Al", 0.2347, 0.071, 0.8397], ["O", 0.69, 0.2266, 0.9199], ["O", 0.7185, 0.9659, 0.9245], ["Al", 0.0108, 0.2363, 0.6044], ["O", 0.7834, 0.8412, 0.6738], ["Al", 0.4497, 0.8122, 0.6694], ["Al", 0.0022, 0.4747, 0.8944], ["O", 0.7914, 0.579, 0.8028], ["O", 0.6792, 0.666, 0.5303], ["Al", 0.0775, 0.7782, 0.6593], ["Al", 0.3723, 0.9233, 0.7758], ["Al", 0.0438, 0.0974, 0.7915], ["Al", 0.5288, 0.3126, 0.5149], ["O", 0.2488, 0.6938, 0.8204], ["O", 0.0093, 0.4923, 0.5113], ["O", 0.1092, 0.8036, 0.7746], ["O", 0.4326, 0.7913, 0.7842], ["O", 0.3307, 0.117, 0.6168], ["O", 0.3056, 0.0552, 0.9426], ["Al", 0.7866, 0.9131, 0.8822], ["O", 0.2819, 0.6891, 0.9059], ["O", 0.2631, 0.9435, 0.8137], ["Al", 0.4542, 0.1513, 0.8164], ["O", 0.0777, 0.9083, 0.5461], ["O", 0.5633, 0.5033, 0.9544], ["O", 0.7584, 0.9547, 0.8319], ["O", 0.3562, 0.8401, 0.9745], ["O", 0.5117, 0.7225, 0.9393], ["O", 0.2716, 0.76, 0.5374], ["Al", 0.7144, 0.6689, 0.8384], ["Al", 0.3833, 0.7861, 0.9234], ["O", 0.2286, 0.4593, 0.5411], ["Al", 0.1715, 0.0994, 0.9319], ["Al", 0.6662, 0.7559, 0.6596], ["O", 0.7321, 0.7633, 0.6051], ["Al", 0.1369, 0.5629, 0.5268], ["O", 0.1416, 0.048, 0.8809], ["O", 0.5416, 0.7696, 0.6296], ["O", 0.3644, 0.1105, 0.858], ["O", 0.664, 0.7551, 0.796], ["O", 0.4966, 0.3863, 0.8856], ["Al", 0.4541, 0.4166, 0.9394], ["Al", 0.7123, 0.2036, 0.8231], ["O", 0.9739, 0.7333, 0.9313], ["Al", 0.3672, 0.6518, 0.789], ["O", 0.8661, 0.2544, 0.5964], ["O", 0.8431, 0.3025, 0.5166], ["O", 0.2115, 0.3857, 0.7727], ["O", 0.2011, 0.0366, 0.6669], ["O", 0.0803, 0.6593, 0.5646], ["Al", 0.1985, 0.3655, 0.9215], ["Al", 0.5512, 0.2455, 0.9], ["O", 0.0336, 0.2889, 0.6545], ["O", 0.3036, 0.9072, 0.7287], ["O", 0.5181, 0.8399, 0.5483], ["O", 0.548, 0.099, 0.6985], ["O", 0.9508, 0.3374, 0.8807], ["Al", 0.259, 0.5983, 0.8634], ["O", 0.1759, 0.8349, 0.6216], ["O", 0.5363, 0.6106, 0.5822], ["O", 0.0538, 0.3159, 0.5615], ["Al", 0.4555, 0.0976, 0.6511], ["O", 0.0265, 0.374, 0.8064], ["O", 0.8869, 0.9983, 0.7438], ["O", 0.1137, 0.817, 0.8723], ["Al", 0.2011, 0.3356, 0.5649], ["O", 0.3679, 0.9042, 0.4856], ["O", 0.864, 0.2768, 0.7225], ["Al", 0.5609, 0.3436, 0.6172], ["O", 0.961, 0.7163, 0.6318], ["O", 0.7425, 0.6304, 0.9467], ["Al", 0.7224, 0.4539, 0.7866], ["O", 0.6823, 0.9336, 0.7458], ["O", 0.032, 0.5916, 0.7673], ["Al", 0.5829, 0.1262, 0.5663], ["O", 0.1507, 0.6287, 0.4781], ["O", 0.6715, 0.4597, 0.7336], ["Al", 0.51, 0.6011, 0.6363], ["Al", 0.3144, 0.3045, 0.7454], ["Al", 0.9112, 0.291, 0.8293], ["O", 0.4113, 0.36, 0.4871], ["O", 0.4814, 0.2791, 0.9508], ["O", 0.8896, 0.4815, 0.5832], ["Al", 0.3341, 0.1035, 0.5603], ["Al", 0.9456, 0.011, 0.9514], ["O", 0.2702, 0.4671, 0.6758], ["O", 0.0557, 0.4246, 0.7097], ["O", 0.403, 0.8913, 0.8884], ["Al", 0.1795, 0.8203, 0.8227], ["O", 0.9297, 0.9406, 0.6153], ["Al", 0.6034, 0.7473, 0.5737], ["O", 0.1535, 0.175, 0.8149], ["O", 0.8843, 0.7973, 0.7734], ["O", 0.5731, 0.2078, 0.8416], ["Al", 0.8558, 0.8223, 0.623], ["Al", 0.1651, 0.3223, 0.8207], ["O", 0.7146, 0.1085, 0.5493], ["Al", 0.1761, 0.9625, 0.7121], ["Al", 0.9999, 0.9016, 0.7584], ["Al", 0.1181, 0.7004, 0.9151], ["O", 0.6383, 0.0954, 0.9911], ["O", 0.8903, 0.9141, 0.9868], ["O", 0.0557, 0.8711, 0.7014], ["Al", 0.2124, 0.1776, 0.647], ["O", 0.5937, 0.4474, 0.5112], ["O", 0.8347, 0.6156, 0.719], ["Al", 0.8365, 0.1502, 0.7443], ["O", 0.6702, 0.4375, 0.5908], ["O", 0.479, 0.456, 0.6413], ["O", 0.9489, 0.0878, 0.5407], ["Al", 0.6076, 0.6203, 0.9264], ["O", 0.4658, 0.2539, 0.6501], ["O", 0.5324, 0.271, 0.5682], ["Al", 0.6545, 0.0864, 0.9372], ["O", 0.6836, 0.2865, 0.6421], ["O", 0.1573, 0.2383, 0.9429], ["O", 0.9279, 0.1789, 0.79], ["O", 0.2985, 0.9604, 0.5698], ["Al", 0.9904, 0.587, 0.6023], ["O", 0.8489, 0.3628, 0.9559], ["O", 0.8362, 0.4393, 0.6631], ["Al", 0.7906, 0.3811, 0.6142], ["Al", 0.5297, 0.4692, 0.7498], ["Al", 0.5971, 0.0552, 0.7478], ["Al", 0.1502, 0.7927, 0.5661], ["Al", 0.8883, 0.6486, 0.7662], ["Al", 0.1379, 0.6822, 0.747], ["Al", 0.3829, 0.3649, 0.6704], ["Al", 0.8392, 0.2551, 0.9123], ["O", 0.1417, 0.6762, 0.9705], ["Al", 0.853, 0.6707, 0.9132], ["O", 0.4936, 0.6087, 0.7587], ["O", 0.0787, 0.4379, 0.941], ["O", 0.3694, 0.2283, 0.7853], ["O", 0.8872, 0.5551, 0.8854], ["Al", 0.7883, 0.9556, 0.7062], ["O", 0.1493, 0.6791, 0.6906], ["Al", 0.3802, 0.864, 0.5381]]}, "definitions": "The barrier for holes is the channel's valence edge less the insulator's, and that for electrons is the insulator's conduction edge less the channel's. By our own rule, the glass's valence edge passes over one filled level for every 20 anions, which in oxides usually puts it 0.2 to 0.7 eV under the highest, and with nitrogen can put it further. Its conduction edge passes over up to as many empty levels that are spread over fewer than ten atoms.", "run_times": ["r²SCAN and HSE06 on the channel's crystal in our DFT code (8 atoms): 118 s on 16 vCPUs (AMD EPYC).", "melt, quench and vibrations of the glass with PET-MAD, 6 runs (125 atoms): 1,840 to 2,189 s each on 4 vCPUs (Intel Xeon).", "r²SCAN relaxation of the glass in our DFT code, 6 runs (125 atoms): 111 to 282 s each on 16 vCPUs (AMD EPYC, Intel Xeon).", "levels of the glass in our DFT code, once with HSE06 and twice with dielectric-dependent PBE0, 6 runs (125 atoms): 141 to 354 s each on 16 vCPUs (AMD EPYC, Intel Xeon).", "melt and quench of the insulator on the channel with PET-MAD, 10 runs (275 atoms): 788 to 2,687 s each on 16 vCPUs (AMD EPYC, Intel Xeon).", "r²SCAN relaxation of the stack in our DFT code, 10 runs (275 atoms): 160 to 617 s each on 16 vCPUs (AMD EPYC, Intel Xeon)."]}